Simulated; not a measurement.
{"formula": "RbPuTe4", "space_group": "P4/nbm", "property": "refractive index and optical absorption", "method": {"name": "r²SCAN+rVV10 by independent particles, moved to HSE06's gap, without excitons, local fields, phonons or spin–orbit coupling", "program": "dft", "known_error": "We have no test on magnets, and in our tests on 54 other crystals with direct gaps over 1.2 eV, it missed the refractive index measured below the gap by 3% on average."}, "notes": ["Spin–orbit coupling, which is left out, splits a partly filled f shell, and may change the gap and this spectrum markedly.", "The onsets share the error of HSE06's gap. We have no test on such magnets, and in our tests on four magnetic dioxides of actinides HSE06 missed the measured gap by 0.3 eV on average.", "The remaining notes are on the crystal's structure and ground state.", "A partly filled 5f shell has several states in r²SCAN, and a calculation can end in one that is up to 0.1 eV per atom above the lowest, with another gap and another ranking of the magnetic orders.", "With moments on an open 5f shell, the gap in r²SCAN+rVV10 was typically one to two thirds of HSE06's in our tests, both without spin–orbit coupling, which may narrow them.", "With spin–orbit coupling a gap in r²SCAN+rVV10 is usually too narrow, so it needn't be nearer the real one than the gap without.", "r²SCAN+rVV10 can choose the wrong magnetic order, or give one to a crystal that really has none."], "caution": "Some of these results are doubtful; see the notes after them.", "values": {"refractive_index_at_long_wavelengths": 3.06, "electronic_permittivity": 9.38, "refractive_index_at_589_nm": 3.54, "refractive_index_at_589_nm_by_polarisation": {"across c": 3.92, "along c": 2.63}, "birefringence_at_long_wavelengths": 0.95, "birefringence_at_589_nm": 1.444, "abbe_number": null, "onset_of_direct_absorption_at_1_per_μm_eV": 1.24, "onset_above_band_gap_eV": 0.05, "onset_of_direct_absorption_at_10_per_μm_eV": 1.83, "direct_absorption_at_589_nm_per_μm": 16, "efficiency_of_an_ideal_solar_cell_0.5_μm_thick_by_direct_absorption_percent": 31.7}, "structure": {"origin_choice": 2, "cell": {"a": 6.9, "c": 9.037}, "sites": [["Rb", "2a", 0.25, 0.25, 0], ["Pu", "2b", 0.25, 0.25, 0.5], ["Te", "8m", 0.107, 0.893, 0.2931]], "relaxed_in": "r²SCAN+rVV10", "starting_structure": "a calculated one from the Alexandria database"}, "ground_state": {"method": "r²SCAN+rVV10", "program": "dft", "energy_above_hull_meV_per_atom": 0, "magnetic_order": "antiferromagnetic"}, "notes_on_the_results": {"notes": ["Every transition is moved up by 0.63 eV, which makes the least direct gap 1.19 eV, as in HSE06. That is also its band gap.", "The transition across r²SCAN+rVV10's least direct gap is weak: its Kane energy 2|p|²/m is 0.01 eV, as a mean over polarisations (0.02 across c and 0.00 along c). That is summed over the 2 transitions within about 0.03 eV of the lowest. The first transition at that point whose mean Kane energy is 1 eV or more lies 1.38 eV higher.", "Some polarisation reaches 1 per μm at 1.21 eV, and at 1.59 eV all of them do, a spread of 0.37 eV. By axis, it is first reached at 1.23 eV across c and 1.59 eV along c.", "Up to 8 eV, the mean ε₂, smoothed by 0.1 eV, has peaks of 8.9 at 2.7 eV, 10 at 3.7 eV and 8.4 at 4.4 eV.", "Light of 589 nm lies above the direct gap, so the index there is the real part of a complex one, which we haven't tested and which can change fast with the wavelength. The mean index rises by 0.1690 from 656 to 486 nm, for an Abbe number of 15.0, which doesn't count, since the crystal absorbs at or near those wavelengths.", "Sunlight (AM1.5G) offers 40.7 mA/cm² above the band gap of 1.19 eV, of which a film 500 nm thick on a mirror, with no reflection at its front, absorbs 38.6. With only the radiative loss of a perfect absorber with that gap, a film's efficiency would be 31.7%. That is as uncertain as the absorption near the edge.", "The shift exceeds the gap that it corrects, so the strength of the absorption near the edge is uncertain. Where that absorption is strong, the index is uncertain too, even at long wavelengths. In a magnet one shift for all transitions is crude, and those within an ion's own shell, which colour many such crystals, are missing. Its magnetic order, with its orbitals, has less symmetry than the given structure, and so adds to any difference between polarisations. Domains, or warmth, would average that part out. Local fields, which are strong in a molecule or a molecular ion, would lower the index most along its bonds, and can halve the birefringence. With Pu, spin–orbit coupling could lower the edge by anything from almost nothing to about 1.2 eV, and no value from this spectrum is corrected for that. If p, d or f levels of Pu and Te form a band edge, spin–orbit coupling mixes them, which can brighten a weak or forbidden transition, though not one that parity forbids, and can shrink the spread between polarisations. r²SCAN+rVV10 misplaces the f levels of Pu, so the transitions from or to them are unreliable.", "The order of its spins splits polarisations that the given structure makes alike, so the spread of the onsets is unsure, and the birefringence may owe something to that order.", "The remaining notes are on the crystal's structure and ground state.", "The ground state's moments on plutonium are the spins alone, without the orbital moments that spin–orbit coupling brings. The real moments on plutonium, and their order, may be quite different, or they may vanish.", "In its magnetic order, a distortion shifts atoms by up to 0.01 Å, which is averaged out in the structure that is given.", "The ground state's band edges weren't searched for again with spin–orbit coupling, so its gap with that may be too wide."]}, "run_times": {"this_property": ["HSE06 single point with band energies, 2 runs (24 atoms, 12 k-points, bands at 4 k-points, spin-polarised): 17 to 65 min each on 32 vCPUs (Intel Xeon).", "PBEsol+U single point, 2 runs (24 atoms, 9 k-points, spin-polarised): 94 s to 4.0 min each on 4 vCPUs (Intel Xeon).", "PBEsol+U search for the lowest filling of the orbitals (24 atoms, 9 k-points, spin-polarised, light settings): 2.1 min on 16 vCPUs (Intel Xeon).", "r²SCAN+rVV10 single point with independent-particle optics (24 atoms, 48 k-points, 194 empty bands, k·p interpolation between the k-points, spin-polarised): 72 min on 32 vCPUs (Intel Xeon).", "r²SCAN+rVV10 single point with independent-particle optics (24 atoms, 48 k-points, 1 k-point for the optics, 89 empty bands, spin-polarised): 26 min on 16 vCPUs (Intel Xeon).", "Together these used 90 vCPU-hours."]}}